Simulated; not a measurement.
{"formula": "NiPd5", "space_group": "P-62m", "property": "magnetocrystalline anisotropy and orbital moments", "method": {"name": "r²SCAN with spin–orbit coupling, in the projected form, by second variation, summed by tetrahedra, without the spins' canting", "program": "dft", "known_error": "On 20 ferromagnetic metals in our tests, given their measured structures and orders, it had the measured easy direction for 16 and the anisotropy constant within a factor of two for 10, but another order can reverse its sign. r²SCAN has no unique form for spins that can tilt. On 60 random magnets with small cells, in the DFT code but with smearing, older PAW data and coarser k-meshes, the spin–orbit part in its multicollinear form, which we trust less, differed from the projected form's by a median of 21%, and had the other sign for 6."}, "notes": ["The anisotropy is for 0 K, and includes the dipolar energy. We haven't tested the orbital moments against measurements.", "An element's sites are numbered as they come in the structure.", "The remaining notes are on the crystal's structure and ground state.", "r²SCAN can give a metal moments that are too large, or that the real one lacks, and can choose the wrong order."], "caution": "The crystal's structure or ground state is in some doubt; see the notes after the results.", "values": {"anisotropy_constant_MJ_per_m3": -0.99, "anisotropy_energy_meV_per_magnetic_atom": -0.54, "easy_plane_at_right_angles_to": "c", "direction_is_clear_of_the_k_point_error": true, "field_that_turns_it_out_of_the_plane_T": 7.1, "spin_magnetisation_T": 0.35, "orbital_moments_μB": {"spins along c": {"Ni": 0.087, "Pd1": 0.031, "Pd2": 0.04}, "spins along [120]": {"Ni": 0.079, "Pd1": 0.035, "Pd2": 0.036}}}, "structure": {"cell": {"a": 4.714, "c": 4.518}, "sites": [["Ni", "1a", 0, 0, 0], ["Pd", "2c", "1/3", "2/3", 0], ["Pd", "3g", 0.3301, 0, 0.5]], "relaxed_in": "r²SCAN", "starting_structure": "a calculated one from the Alexandria database"}, "ground_state": {"method": "r²SCAN", "program": "dft", "energy_above_hull_meV_per_atom": 52, "magnetic_order": "ferromagnetic"}, "notes_on_the_results": {"notes": ["Spin–orbit coupling is added to the collinear state by second variation. In r²SCAN the spin moments within atomic spheres are Ni 1.28, Pd1 0.29, Pd2 0.30 μB. The magnetic atoms are taken to be those of Ni.", "The spins lie in the plane at right angles to c. Along c they cost 0.54 meV per magnetic atom more, so K = −0.99 MJ/m³, to within about 0.07 from the k-points and how they are summed. Within the plane, [120] is easier than a by 0.06 meV per magnetic atom. The order has less symmetry than the crystal, and these directions are for one of its domains.", "In meV per magnetic atom, the energy along [120] less that along c is made of −0.57 from spin–orbit coupling in second variation with smearing, +0.03 from removing the smearing and +0.00 from the dipolar fields between the atoms (without a sample's shape). Half the change in each element's spin–orbit energy is Ni +0.19, Pd −0.82. That splits what two elements cause together equally between them, and would add up to the first part if second order were exact.", "Orbital moments are means over a site's atoms, projected on orthogonalised (Löwdin) atomic orbitals, in second variation, and positive where parallel to the atom's spin.", "It counts as an easy plane, so no magnetic hardness is given.", "The dipolar part is summed over the spin density of the run without spin–orbit coupling. It leaves out each atom's field on itself, taking an atom to be all the points that lie nearest to it.", "In its projected form, r²SCAN sees the spin density only along the direction that is being tested, so a tilt of the spins away from that direction has no exchange field. Symmetry lets the spins cant when they lie along some of these directions. The projected form leaves out the energy of that canting, which can exceed the whole anisotropy, and reverse its sign.", "The finest k-mesh has 3,456 points. The directions' energies are summed on it by tetrahedra, which have no smearing but converge more slowly with the k-mesh. The density, the spin and orbital moments and the elements' shares have a Gaussian smearing of 0.1 eV. The PAW data and the cutoff, of 528 eV, are the defaults of the DFT code.", "The remaining notes are on the crystal's structure and ground state.", "Another structure of this formula, one from Alexandria in space group P4/mmm, lies 48 meV per atom below the crystal.", "A distortion to a lower symmetry shifts atoms by up to 0.05 Å, which is averaged out in the structure that is given."]}, "run_times": {"this_property": ["r²SCAN single point (24 atoms, 128 k-points, spin-polarised): 1.9 min on 16 vCPUs (Intel Xeon).", "NumPy and SciPy, dipolar sum over the spin density: 8 s on 16 vCPUs (Intel Xeon).", "r²SCAN single point with force-theorem magnetic anisotropy, continued from the converged state, 3 runs (24 atoms, 128 k-points, spin-polarised): from 2.8 min to 30 min (3,456-point k-mesh for the non-self-consistent bands) on 16 vCPUs (Intel Xeon), summing to 51 min.", "Together these used 14 vCPU-hours."]}}